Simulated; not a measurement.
{"material": "RuAl(110) on OsO₂(101) (rutile structure)", "family": "metal films on ceramics with which they would react", "design": {"metal": "RuAl(110)", "substrate": "OsO2(101)"}, "interface": "RuAl(110) on OsO₂(101) (rutile structure)", "metal_structure": "caesium chloride", "model": "A clean film on a clean face, at 0 K. It is strained to a common cell with at least six of its atoms to a layer, and never to a smaller one or a multiple of that, even where the two lattices match, so it usually meets the face at many different sites. The work of adhesion is the work to part them, or twice the metal's surface energy if that is less. The contact angle follows from it by the Young–Dupré equation.", "method": "r²SCAN+rVV10 with PAW at 450 eV, in the DFT code. The learned potential PET-MAD searched for the face's reconstruction and the film's placing, and DFT relaxed the lowest that it found, with the ceramic's lower half held and the film's outer layers rigid. There is no dipole correction. Each material's crystal and surface energy, and an insulator's band edges, were calculated once beforehand, and aren't among this design's timed runs.", "check_against_measurements": {"summary": "This method failed its check. On 45 pairs that would react, changes in the work of adhesion were 1.3 J/m² from those of liquid drops, mostly read at second hand, where 0.45 was allowed and predicting none gives 0.94. Under half of the large changes had the right sign. The drops' works were divided by 0.78, for temperature. A real drop lies on the products of its reaction, while this film lies on the unreacted crystal. The angle was not scored, and the height and any barrier are unchecked.", "properties": {}}, "known_limit": "There is no Hubbard U, and no spin unless the metal is a magnet, so the oxide's metal ions at the cut face may be poorly described.", "warnings": ["The film is perfectly ordered, and none of its elements is let gather at a face. Its contact angle is only formal."], "work_of_adhesion_J_per_m2": 2.88, "work_to_part_J_per_m2": 2.88, "work_to_part_before_sides_relax_J_per_m2": 4.09, "work_to_part_by_PET_MAD_J_per_m2": 2.53, "given_back_as_sides_relax_J_per_m2": {"film": 0.21, "ceramic": 1.0}, "contact_angle_degrees": 86, "metal_surface_energy_J_per_m2": 2.7, "ceramic_surface_energy_mean_of_both_faces_J_per_m2": 1.96, "first_layer_above_highest_ceramic_atom_angstrom": 1.46, "first_layer_to_nearest_ceramic_atom": {"Al–O": {"least_angstrom": 1.83, "mean_angstrom": 2.05, "film_atoms": 8, "film_atoms_near_the_least": 7, "near_means_within_angstrom": 0.35}, "Al–Os": {"least_angstrom": 2.54, "mean_angstrom": 2.73, "film_atoms": 8, "film_atoms_near_the_least": 7, "near_means_within_angstrom": 0.35}, "Ru–O": {"least_angstrom": 1.98, "mean_angstrom": 2.19, "film_atoms": 8, "film_atoms_near_the_least": 6, "near_means_within_angstrom": 0.35}, "Ru–Os": {"least_angstrom": 2.5, "mean_angstrom": 2.65, "film_atoms": 8, "film_atoms_near_the_least": 8, "near_means_within_angstrom": 0.35}}, "in_the_top_angstrom_of_a_cell_of_the_bare_face": "2 O and 2 Os", "area_angstrom2": 97.6, "film_principal_strains": [0.0113, -0.0377], "angle_as_laid_between_film_shortest_in_plane_bond_and_face_shortest_repeat_degrees": 15.3, "k_mesh": [3, 3, 1], "crystals": ["OsO₂ is indexed in P42/mnm, with a = 4.453 Å, c = 3.190 Å, as DFT relaxed it. It started from the Crystallography Open Database's entry 9007542, which PET-MAD relaxed first.", "RuAl is indexed in Pm-3m, with a = 2.977 Å, as DFT relaxed it. It started from the Crystallography Open Database's entry 1527371, which PET-MAD relaxed first."], "structure_relaxed_by_PET_MAD": {"cell_angstrom": [[0.0, -8.906, 0.0], [10.956, -4.453, 0.0], [0.0, 0.0, 28.204]], "elements": ["O", "O", "O", "O", "O", "O", "O", "O", "Os", "Os", "Os", "Os", "Os", "Os", "Os", "Os", "O", "O", "O", "O", "O", "O", "O", "O", "O", "O", "O", "O", "O", "O", "O", "O", "Os", "Os", "Os", "Os", "Os", "Os", "Os", "Os", "O", "O", "O", "O", "O", "O", "O", "O", "O", "O", "O", "O", "O", "O", "O", "O", "Os", "Os", "Os", "Os", "Os", "Os", "Os", "Os", "O", "O", "O", "O", "O", "O", "O", "O", "O", "O", "O", "O", "O", "O", "O", "O", "Os", "Os", "Os", "Os", "Os", "Os", "Os", "Os", "O", "O", "O", "O", "O", "O", "O", "O", "Al", "Al", "Al", "Al", "Al", "Al", "Al", "Al", "Ru", "Ru", "Ru", "Ru", "Ru", "Ru", "Ru", "Ru", "Al", "Al", "Al", "Al", "Al", "Al", "Al", "Al", "Ru", "Ru", "Ru", "Ru", "Ru", "Ru", "Ru", "Ru", "Al", "Al", "Al", "Al", "Al", "Al", "Al", "Al", "Ru", "Ru", "Ru", "Ru", "Ru", "Ru", "Ru", "Ru", "Al", "Al", "Al", "Al", "Al", "Al", "Al", "Al", "Ru", "Ru", "Ru", "Ru", "Ru", "Ru", "Ru", "Ru"], "positions_angstrom": [[0.62, -5.778, 5.5], [0.62, -1.325, 5.5], [6.098, -5.778, 5.5], [6.098, -10.231, 5.5], [3.359, -5.355, 5.5], [3.359, -9.808, 5.5], [8.837, -5.355, 5.5], [8.837, -9.808, 5.5], [1.844, -9.009, 6.219], [1.844, -4.556, 6.219], [7.322, -9.009, 6.219], [7.322, -4.556, 6.219], [4.583, -6.577, 6.219], [4.583, -2.124, 6.219], [10.061, -6.577, 6.219], [10.061, -11.03, 6.219], [2.92, -7.563, 7.008], [2.92, -3.11, 7.008], [8.398, -7.563, 7.008], [8.398, -12.016, 7.008], [0.18, -8.023, 7.008], [0.18, -3.57, 7.008], [5.659, -8.023, 7.008], [5.659, -3.57, 7.008], [4.258, -5.833, 8.004], [4.258, -10.286, 8.004], [9.736, -5.833, 8.004], [9.736, -10.286, 8.004], [1.519, -5.3, 8.004], [1.519, -0.847, 8.004], [6.997, -5.3, 8.004], [6.997, -9.753, 8.004], [5.385, -8.896, 8.779], [5.385, -4.443, 8.779], [10.863, -8.896, 8.779], [10.863, -4.443, 8.779], [2.646, -6.69, 8.779], [2.646, -2.237, 8.779], [8.124, -6.69, 8.779], [8.124, -11.144, 8.779], [1.02, -7.534, 9.588], [1.02, -3.08, 9.588], [6.498, -7.534, 9.588], [6.498, -3.08, 9.588], [3.759, -8.052, 9.588], [3.759, -3.599, 9.588], [9.237, -8.052, 9.588], [9.237, -12.506, 9.588], [2.436, -5.839, 10.583], [2.447, -1.373, 10.595], [7.926, -5.823, 10.574], [7.919, -10.282, 10.575], [5.182, -5.311, 10.578], [5.176, -9.751, 10.585], [10.663, -5.295, 10.59], [10.657, -9.769, 10.573], [3.564, -8.885, 11.4], [3.562, -4.471, 11.392], [9.053, -8.898, 11.37], [9.04, -4.43, 11.385], [0.815, -6.69, 11.396], [0.827, -2.227, 11.4], [6.316, -6.692, 11.372], [6.301, -11.144, 11.375], [4.691, -7.501, 12.142], [4.677, -3.069, 12.123], [10.174, -7.529, 12.141], [10.165, -11.977, 12.211], [1.949, -8.039, 12.18], [1.931, -3.649, 12.155], [7.432, -8.076, 12.131], [7.42, -3.601, 12.136], [0.629, -5.858, 13.195], [0.637, -1.349, 13.211], [6.16, -5.902, 13.168], [6.148, -10.379, 13.201], [3.393, -5.334, 13.198], [3.409, -9.685, 13.23], [8.829, -5.267, 13.157], [8.89, -9.716, 13.153], [1.764, -8.914, 14.039], [1.744, -4.503, 14.026], [7.279, -9.046, 13.992], [7.22, -4.551, 14.001], [4.571, -6.678, 14.037], [4.49, -2.22, 13.987], [9.938, -6.548, 14.007], [9.958, -11.026, 14.087], [2.812, -7.32, 14.788], [2.894, -3.064, 14.544], [8.282, -7.47, 14.724], [8.29, -11.926, 14.697], [-0.021, -8.177, 14.887], [0.216, -3.456, 14.737], [5.628, -8.23, 14.701], [5.507, -3.779, 14.698], [7.681, -12.868, 16.472], [6.215, -9.026, 16.413], [4.923, -13.941, 16.229], [11.715, -15.795, 16.342], [10.392, -11.777, 16.515], [8.94, -16.844, 16.399], [14.463, -14.577, 16.443], [13.102, -19.604, 16.265], [6.995, -15.227, 16.177], [5.504, -11.444, 16.361], [4.197, -7.595, 16.361], [11.04, -18.31, 16.176], [9.792, -14.306, 16.257], [8.259, -10.409, 16.143], [13.745, -17.17, 16.379], [12.361, -13.37, 16.472], [8.297, -14.863, 18.431], [6.934, -10.954, 18.475], [5.594, -15.938, 18.472], [12.384, -17.685, 18.499], [11.011, -13.788, 18.566], [9.666, -9.863, 18.449], [4.207, -12.077, 18.505], [13.782, -12.643, 18.522], [6.234, -13.468, 18.446], [4.888, -9.54, 18.495], [14.46, -19.045, 18.444], [10.346, -16.28, 18.409], [8.986, -12.35, 18.481], [7.617, -17.369, 18.428], [13.094, -15.179, 18.49], [11.74, -11.256, 18.459], [7.615, -12.923, 20.599], [6.245, -9.027, 20.599], [4.876, -14.037, 20.599], [11.723, -15.706, 20.599], [10.354, -11.81, 20.599], [8.984, -16.82, 20.599], [14.462, -14.593, 20.599], [13.093, -19.603, 20.599], [6.93, -15.428, 20.599], [5.561, -11.532, 20.599], [4.191, -7.635, 20.599], [11.039, -18.211, 20.599], [9.669, -14.315, 20.599], [8.3, -10.418, 20.599], [13.778, -17.098, 20.599], [12.408, -13.202, 20.599], [8.3, -14.872, 22.704], [6.93, -10.975, 22.704], [5.561, -15.985, 22.704], [12.408, -17.655, 22.704], [11.039, -13.758, 22.704], [9.669, -9.862, 22.704], [4.191, -12.088, 22.704], [13.778, -12.645, 22.704], [6.245, -13.48, 22.704], [4.876, -9.583, 22.704], [14.462, -19.046, 22.704], [10.354, -16.263, 22.704], [8.984, -12.367, 22.704], [7.615, -17.376, 22.704], [13.093, -15.15, 22.704], [11.723, -11.253, 22.704]]}, "structure_relaxed_by_DFT": {"cell_angstrom": [[0.0, -8.906, 0.0], [10.956, -4.453, 0.0], [0.0, 0.0, 28.204]], "elements": ["O", "O", "O", "O", "O", "O", "O", "O", "Os", "Os", "Os", "Os", "Os", "Os", "Os", "Os", "O", "O", "O", "O", "O", "O", "O", "O", "O", "O", "O", "O", "O", "O", "O", "O", "Os", "Os", "Os", "Os", "Os", "Os", "Os", "Os", "O", "O", "O", "O", "O", "O", "O", "O", "O", "O", "O", "O", "O", "O", "O", "O", "Os", "Os", "Os", "Os", "Os", "Os", "Os", "Os", "O", "O", "O", "O", "O", "O", "O", "O", "O", "O", "O", "O", "O", "O", "O", "O", "Os", "Os", "Os", "Os", "Os", "Os", "Os", "Os", "O", "O", "O", "O", "O", "O", "O", "O", "Al", "Al", "Al", "Al", "Al", "Al", "Al", "Al", "Ru", "Ru", "Ru", "Ru", "Ru", "Ru", "Ru", "Ru", "Al", "Al", "Al", "Al", "Al", "Al", "Al", "Al", "Ru", "Ru", "Ru", "Ru", "Ru", "Ru", "Ru", "Ru", "Al", "Al", "Al", "Al", "Al", "Al", "Al", "Al", "Ru", "Ru", "Ru", "Ru", "Ru", "Ru", "Ru", "Ru", "Al", "Al", "Al", "Al", "Al", "Al", "Al", "Al", "Ru", "Ru", "Ru", "Ru", "Ru", "Ru", "Ru", "Ru"], "positions_angstrom": [[0.62, -5.778, 5.5], [0.62, -1.325, 5.5], [6.098, -5.778, 5.5], [6.098, -10.231, 5.5], [3.359, -5.355, 5.5], [3.359, -9.808, 5.5], [8.837, -5.355, 5.5], [8.837, -9.808, 5.5], [1.844, -9.009, 6.219], [1.844, -4.556, 6.219], [7.322, -9.009, 6.219], [7.322, -4.556, 6.219], [4.583, -6.577, 6.219], [4.583, -2.124, 6.219], [10.061, -6.577, 6.219], [10.061, -11.03, 6.219], [2.92, -7.563, 7.008], [2.92, -3.11, 7.008], [8.398, -7.563, 7.008], [8.398, -12.016, 7.008], [0.18, -8.023, 7.008], [0.18, -3.57, 7.008], [5.659, -8.023, 7.008], [5.659, -3.57, 7.008], [4.258, -5.833, 8.004], [4.258, -10.286, 8.004], [9.736, -5.833, 8.004], [9.736, -10.286, 8.004], [1.519, -5.3, 8.004], [1.519, -0.847, 8.004], [6.997, -5.3, 8.004], [6.997, -9.753, 8.004], [5.385, -8.896, 8.779], [5.385, -4.443, 8.779], [10.863, -8.896, 8.779], [10.863, -4.443, 8.779], [2.646, -6.69, 8.779], [2.646, -2.237, 8.779], [8.124, -6.69, 8.779], [8.124, -11.144, 8.779], [1.02, -7.534, 9.588], [1.02, -3.08, 9.588], [6.498, -7.534, 9.588], [6.498, -3.08, 9.588], [3.759, -8.052, 9.588], [3.759, -3.599, 9.588], [9.237, -8.052, 9.588], [9.237, -12.506, 9.588], [2.424, -5.841, 10.589], [2.435, -1.372, 10.597], [7.908, -5.827, 10.578], [7.904, -10.281, 10.578], [5.168, -5.309, 10.584], [5.166, -9.744, 10.591], [10.651, -5.294, 10.593], [10.641, -9.765, 10.577], [3.541, -8.884, 11.406], [3.541, -4.474, 11.399], [9.032, -8.9, 11.373], [9.015, -4.438, 11.381], [0.792, -6.684, 11.396], [0.808, -2.225, 11.396], [6.288, -6.687, 11.381], [6.281, -11.145, 11.367], [4.656, -7.505, 12.163], [4.641, -3.061, 12.101], [10.14, -7.532, 12.141], [10.134, -11.979, 12.2], [1.915, -8.036, 12.188], [1.908, -3.645, 12.154], [7.408, -8.068, 12.151], [7.376, -3.61, 12.139], [0.57, -5.847, 13.186], [0.586, -1.356, 13.201], [6.112, -5.89, 13.186], [6.076, -10.369, 13.181], [3.351, -5.309, 13.226], [3.337, -9.684, 13.226], [8.801, -5.266, 13.152], [8.842, -9.724, 13.149], [1.706, -8.94, 14.051], [1.685, -4.51, 14.029], [7.224, -9.083, 13.978], [7.204, -4.567, 14.037], [4.539, -6.645, 14.079], [4.424, -2.214, 13.965], [9.885, -6.549, 14.009], [9.915, -11.018, 14.088], [2.747, -7.322, 14.782], [2.84, -3.081, 14.567], [8.24, -7.504, 14.704], [8.231, -11.901, 14.656], [-0.049, -8.146, 14.869], [0.137, -3.478, 14.74], [5.605, -8.218, 14.745], [5.458, -3.768, 14.706], [7.564, -12.883, 16.486], [6.151, -9.023, 16.374], [4.82, -13.916, 16.174], [11.58, -15.796, 16.304], [10.303, -11.832, 16.506], [8.832, -16.829, 16.386], [14.375, -14.577, 16.363], [12.994, -19.6, 16.221], [6.84, -15.236, 16.157], [5.436, -11.423, 16.363], [4.064, -7.617, 16.39], [10.914, -18.341, 16.165], [9.641, -14.317, 16.234], [8.207, -10.418, 16.143], [13.658, -17.15, 16.414], [12.286, -13.383, 16.518], [8.185, -14.863, 18.438], [6.826, -10.939, 18.484], [5.5, -15.938, 18.484], [12.279, -17.69, 18.506], [10.879, -13.784, 18.563], [9.567, -9.859, 18.452], [4.115, -12.046, 18.51], [13.676, -12.636, 18.545], [6.12, -13.47, 18.411], [4.782, -9.522, 18.438], [14.368, -19.044, 18.383], [10.248, -16.277, 18.383], [8.874, -12.338, 18.462], [7.52, -17.365, 18.401], [12.975, -15.174, 18.419], [11.64, -11.251, 18.426], [7.514, -12.918, 20.571], [6.144, -9.022, 20.571], [4.775, -14.032, 20.571], [11.622, -15.702, 20.571], [10.253, -11.805, 20.571], [8.883, -16.815, 20.571], [14.361, -14.588, 20.571], [12.992, -19.598, 20.571], [6.829, -15.423, 20.571], [5.459, -11.527, 20.571], [4.09, -7.63, 20.571], [10.937, -18.206, 20.571], [9.568, -14.31, 20.571], [8.198, -10.413, 20.571], [13.676, -17.093, 20.571], [12.307, -13.197, 20.571], [8.198, -14.866, 22.676], [6.829, -10.97, 22.676], [5.459, -15.98, 22.676], [12.307, -17.65, 22.676], [10.938, -13.753, 22.676], [9.568, -9.857, 22.676], [4.09, -12.083, 22.676], [13.676, -12.64, 22.676], [6.144, -13.475, 22.676], [4.775, -9.578, 22.676], [14.361, -19.041, 22.676], [10.253, -16.258, 22.676], [8.883, -12.362, 22.676], [7.514, -17.372, 22.676], [12.992, -15.145, 22.676], [11.622, -11.248, 22.676]]}, "notes_on_the_results": {"warnings": ["By PET-MAD's energies of known phases, these two would react, by 1.04 eV an atom. This is their contact before any new phase has grown."]}, "run_times": ["search of a film's placings with PET-MAD (160 atoms): 170 s on 16 vCPUs (AMD EPYC).", "r²SCAN+rVV10 relaxation of a slab, 5 runs (64 to 160 atoms): 60 to 2,112 s each on 16 vCPUs (AMD EPYC, Intel Xeon)."]}